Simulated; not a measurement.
{"formula": "FrEuCl3", "space_group": "P4/mbm", "property": "electric field gradients and quadrupole couplings", "method": {"name": "r²SCAN+rVV10", "program": "dft", "known_error": "In our tests on 74 crystals, none a known magnet or with a U, 83 quadrupole couplings lay typically 10% from the measured ones, but small ones can be far off, and in four salts with nearly degenerate d orbitals Fe's Mössbauer splittings were mostly 1.6 to 3 times too large."}, "notes": ["The gradients are for atoms at rest. Vzz is the tensor's principal value of largest size. A coupling is the size of eQVzz/h, for the isotope's tabulated quadrupole moment Q (Stone, IAEA, INDC(NDS)-0833, 2021). A site's number counts its element's sites in the structure's order.", "Spin–orbit coupling is left out, which can move the gradients at and beside Eu. In our tests it moved some heavy elements' by next to nothing, and Bi's in Bi₂Se₃ by over half.", "We haven't compared a gradient at Eu with measurement, so the known error doesn't cover it.", "We haven't compared a gradient at Fr with measurement, so the known error doesn't cover it.", "The gradients are those of the magnetic state, whose order, uneven filling of the orbitals or slight distortion can give a site a gradient or an asymmetry that the structure's symmetry forbids. Where it makes a site's atoms differ, the largest is given. An NQR line leaves out the hyperfine field of that order, which would split it.", "The remaining notes are on the crystal's structure and ground state.", "Nearly all the compounds of Fr from which the hull is built are copies of like elements' compounds, so a missing competing phase is likelier than usual.", "r²SCAN can make the volume of a compound of divalent Eu 5% too small.", "r²SCAN puts europium's filled 4f states too high, so the real gap may be much wider than r²SCAN's.", "With spin–orbit coupling a gap in r²SCAN+rVV10 is usually too narrow, so it needn't be nearer the real one than the gap without.", "r²SCAN+rVV10 can choose the wrong magnetic order, or give one to a crystal that really has none."], "structure": {"cell": {"a": 7.832, "c": 5.655}, "sites": [["Fr", "2c", 0, 0.5, 0.5], ["Eu", "2a", 0, 0, 0], ["Cl", "2b", 0, 0, 0.5], ["Cl", "4g", 0.2066, 0.7066, 0]], "relaxed_in": "r²SCAN+rVV10", "starting_structure": "a guess, made by putting other elements into another crystal's structure, with its cell estimated from like compounds, by learned potentials and a fit to DFT's volumes"}, "values": {"sites": {"Fr": {"Vzz_1e21_V_per_m2": 11.6, "asymmetry": 0.21}, "Eu": {"Vzz_1e21_V_per_m2": 1.35, "asymmetry": 0.0, "isotope": "151Eu", "quadrupole_coupling_size_MHz": 29.5, "highest_NQR_line_MHz": 8.86}, "Cl1": {"Vzz_1e21_V_per_m2": 1.98, "asymmetry": 0.0, "Vzz_axis": "along c (towards a neighbouring Eu)", "isotope": "35Cl", "quadrupole_coupling_size_MHz": 3.91, "highest_NQR_line_MHz": 1.96}, "Cl2": {"Vzz_1e21_V_per_m2": 2.0, "asymmetry": 0.15, "Vzz_axis": "at right angles to c (towards a neighbouring Eu)", "isotope": "35Cl", "quadrupole_coupling_size_MHz": 3.96, "highest_NQR_line_MHz": 1.99}}}, "ground_state": {"method": "r²SCAN+rVV10", "program": "dft", "energy_above_hull_meV_per_atom": 0, "magnetic_order": "ferromagnetic"}, "notes_on_the_results": {"notes": ["By Löwdin's projections, Cl1's p orbital along the axis of Vzz holds 1.80 electrons, and the two across it 1.88 each on average; Cl2's p orbital along the axis of Vzz holds 1.80 electrons, and the two across it 1.88 each on average. These counts move charge from anions to cations, so they compare only between sites with like neighbours, and to about 0.03 electron. In our tests an imbalance of under 0.2 electron followed the gradient poorly."]}, "run_times": {"this_property": ["r²SCAN+rVV10 single point with electric field gradients (10 atoms, 128 k-points, spin-polarised): 2.2 min on 4 vCPUs (Intel Xeon).", "r²SCAN+rVV10 single point (10 atoms, 128 k-points, spin-polarised): 2.2 min on 4 vCPUs (Intel Xeon).", "Together these used 18 vCPU-minutes."]}}